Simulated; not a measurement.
{"subject": "Diffusion of one F adatom on bare MgO(100)", "series": ["Adatoms on bare MgO(100), in which the adatom changes", "F adatoms on bare faces of compounds and semiconductors, in which the substrate changes"], "substrate": "The cell has Mg₄₈O₄₈ and one adatom, in 11.87 × 11.87 Å at 90°, and is 19.7 Å high. The slab was cut from the bulk crystal, with 3 planes, of which the lowest is held. Its back is bare. Its lattice constants are r²SCAN+rVV10's. The clean slab was relaxed in each semilocal method, also from one random shake, which found nothing lower by over 0.02 eV.", "method": {"r²SCAN+rVV10": "Plane-wave PAW in the DFT code, with a cutoff of 570 eV (the middle of a smooth one), 2 × 2 k-points shifted off Γ, Gaussian smearing of 0.01 eV extrapolated to zero, and a dipole correction. Spin is collinear, with a free moment. Each site and saddle is converged to 0.03 eV/Å on DFT's own forces, and each saddle's DFT curvature along its path is negative or nearly zero, unless a doubt says otherwise. Forces had an SCF tolerance of 1e-6 eV an atom, which is looser than the default. Each energy had the default, and the program's search for lower electronic states.", "rev-vdW-DF2": "Converged in the same way in the same cell, with a cutoff of 510 eV. Its points began at r²SCAN+rVV10's, and it had no search of its own for other sites or paths.", "PBEsol": "Converged in the same way in the same cell, with a cutoff of 510 eV. Its points began at r²SCAN+rVV10's, and it had no search of its own for other sites or paths.", "HSE06+D3(BJ)": "Single points on r²SCAN+rVV10's structures, at 510 eV, with the search for lower electronic states. D3 has its published weights, under which its coefficients can jump along a path, so the barriers are HSE06's without it. Only each route's highest saddle was repeated.", "search": "The learned potential PET-MAD-S v1.6.0 and then PET-OMat-S v1.0.0, corrected to this case's 40 r²SCAN+rVV10 points, proposed the structures. From 6 unlike places it found 2 sites and traced 4 paths between sites. Exchange with the surface's atoms isn't covered. Every energy here is DFT's, but which sites a saddle joins, and the stability of each point in other directions, rest on that corrected potential. Routes that stop at a minimum beneath the surface weren't sought.", "left_out": "The energies have no zero-point or thermal part, and no spin–orbit coupling. The cell is neutral, and the surface has no defects but those named."}, "known_errors": ["Against 87 measured barriers on flat faces, mostly of metals, r²SCAN+rVV10's median error is 26% (0.08 eV), more often too high than too low, which misses our mark of 20%. Between cases that share an adatom or a substrate and differ by over 0.1 eV, it has the right order in 169 of 186 pairs, with a mean error of 47% of the mean difference. The measurements have errors too, and those of different laboratories sometimes differ severalfold. Only 9 of them aren't on metals (Ge(001), Si(001), TiO2(110), graphene), and there the median error is 31% (0.09 eV), or 26% in PBEsol.", "Against 26 measured adsorption energies of metal atoms, nearly all on metals, r²SCAN+rVV10's median error is 26% (0.53 eV; always guessing the measured median gives 15%), and it binds too strongly in 21. That misses our mark of 10%.", "A harder search from other starts, begun on another potential, was made for 19 random cases of this sort (4 slower ones, on the less symmetric faces above all, had not ended, and may do worse). It changed 1 of 18 barriers by over 0.03 eV (+0.12 eV), and 3 more had a value in only one of the searches. Rearranged structures are only met by chance, and it met one over 0.1 eV below the usual search's lowest in 4 of those cases. In one its lowest site was 0.1 eV (3%) lower.", "Thicker or wider slabs of this sort weren't tried with an adatom."], "meanings": "An adsorption energy is from the clean slab and the free atom, and is negative where the atom binds. A barrier for hopping is the highest saddle on the lowest route that was found from the adatom's lowest site to a copy of it, less that site's energy. A structure counts as rearranged, and not as a site, if an atom of the slab has left its place, or if the adatom lies over 2 Å below where it would touch the slab from above (by covalent radii).", "energies_eV": {"barrier for hopping, in the easiest direction": {"HSE06": 0.009}, "adsorption energy": {"r²SCAN+rVV10": -2.135, "rev-vdW-DF2": -2.331, "PBEsol": -2.366, "HSE06+D3(BJ)": -1.78}}, "agreement_between_methods": ["The barrier for hopping spans 0.009 eV among these 4 methods, or 61% of their mean size.", "The adsorption energy spans 0.586 eV among these 4 methods, or 27% of their mean size.", "They agree on the sign of each energy that more than one of them gives."], "rates_per_second": {"about": "At 25, 100, 250 and 400 °C, for crossing one copy of that saddle from the site that its barrier counts from, by transition-state theory with no tunnelling or recrossing. Every method takes r²SCAN+rVV10's prefactors, which treat the adatom alone, on a held slab, as a quantum harmonic oscillator. The prefactors haven't been checked against measurements, and an error of 0.1 eV in a barrier changes a rate 49-fold at 25 °C and 5.6-fold at 400 °C.", "hopping, in the easiest direction": {"prefactor": "3.7e12, 3.7e12, 3.7e12, 3.7e12 (from vibrations of 3.7, 6.9 and 9.6 THz at the site, and 6.7 and 10.1 THz across the saddle)", "note": "The barrier is under 3 kT from 25 °C in r²SCAN+rVV10, rev-vdW-DF2, PBEsol and HSE06. The motion is then no longer by separate hops, and the rate is only a scale.", "r²SCAN+rVV10": "1.8e12, 2.1e12, 2.5e12, 2.7e12", "rev-vdW-DF2": "2.1e12, 2.4e12, 2.7e12, 2.9e12", "PBEsol": "1.8e12, 2.1e12, 2.5e12, 2.7e12", "HSE06": "2.6e12, 2.8e12, 3.0e12, 3.1e12", "fastest_over_slowest": "1.4, 1.3, 1.2, 1.2"}}, "routes_in_r²SCAN+rVV10": {"barrier for hopping, in the easiest direction": "Routes of this height span the whole plane. On the corrected potential one of them has 3 moves, of 0.7, 1.5 and 0.7 Å, and advances by (-2.7, 0.0) Å."}, "sites_and_saddles_in_r²SCAN+rVV10": {"lowest site": {"nearest_neighbours_A": "1 O at 2.09, 2 Mg at 2.12", "height_over_the_clean_slab's_outermost_atom_A": 1.56, "most_displaced_atom_of_the_slab": "O, by 0.23 Å", "adatom's_Bader_charge_e": -0.72, "adatom's_Hirshfeld_moment_muB": 0.26, "cell's_moment_muB": 1.0, "highest_filled_and_lowest_empty_level_at_the_sampled_k_points_from_the_vacuum_eV": {"r²SCAN+rVV10": [-5.84, -4.73], "HSE06+D3(BJ)": [-6.52, -4.14]}, "atoms_around_the_adatom_A": "F 0.00 0.00 0.00; O 1.24 0.00 -1.69; Mg -0.48 1.46 -1.46; Mg -0.48 -1.46 -1.46; O -1.98 0.00 -1.65; Mg 2.60 1.54 -1.59; Mg 2.60 -1.54 -1.59; O 1.06 2.95 -1.54; O 1.06 -2.95 -1.54; O -1.92 2.97 -1.54; O -1.92 -2.97 -1.54; Mg 1.02 0.00 -3.75; O -0.42 1.48 -3.66; O -0.42 -1.48 -3.66; Mg -3.41 1.48 -1.62; Mg -3.41 -1.48 -1.62; Mg -1.92 0.00 -3.68"}, "saddle of the hop": {"nearest_neighbours_A": "1 Mg at 1.99", "height_over_the_clean_slab's_outermost_atom_A": 1.63, "most_displaced_atom_of_the_slab": "O, by 0.18 Å", "adatom's_Bader_charge_e": -0.69, "adatom's_Hirshfeld_moment_muB": 0.29, "cell's_moment_muB": 1.0, "highest_filled_and_lowest_empty_level_at_the_sampled_k_points_from_the_vacuum_eV": {"r²SCAN+rVV10": [-5.9, -4.77], "HSE06+D3(BJ)": [-6.57, -4.16]}, "adatom's_rough_share_of_the_motion_along_the_path": 0.89, "atoms_around_the_adatom_A": "F 0.00 0.00 0.00; Mg -0.58 1.14 -1.52; O 1.10 -0.41 -1.74; Mg -0.55 -1.82 -1.59; O -2.05 -0.37 -1.70; Mg 2.49 1.16 -1.66; O 0.97 2.60 -1.63; Mg 2.51 -1.91 -1.65; O -2.02 2.62 -1.62; O 0.97 -3.32 -1.61; O -0.52 1.12 -3.74; Mg 0.93 -0.35 -3.82; Mg -3.50 1.12 -1.68"}, "other site 1": {"energy_over_the_lowest_site_eV": 0.011, "nearest_neighbours_A": "1 Mg at 1.95", "height_over_the_clean_slab's_outermost_atom_A": 1.7, "most_displaced_atom_of_the_slab": "Mg, by 0.16 Å", "adatom's_Bader_charge_e": -0.67, "adatom's_Hirshfeld_moment_muB": 0.31, "cell's_moment_muB": 1.0, "highest_filled_and_lowest_empty_level_at_the_sampled_k_points_from_the_vacuum_eV": {"r²SCAN+rVV10": [-5.94, -4.83]}, "atoms_around_the_adatom_A": "F 0.00 0.00 0.00; Mg -0.80 -0.80 -1.58; O 0.81 0.81 -1.78; Mg 2.22 -0.79 -1.71; Mg -0.79 2.22 -1.71; O 0.73 -2.25 -1.73; O -2.26 0.74 -1.73; O -2.26 -2.26 -1.69; Mg 2.27 2.27 -1.71; O -0.76 -0.76 -3.80; Mg 0.70 0.70 -3.88; O 3.69 0.73 -1.68; O 0.73 3.69 -1.68; Mg -0.76 -3.73 -1.74; Mg -3.73 -0.76 -1.74"}}, "clean_surface": {"band_edges_on_a_Γ_centred_2x2_mesh_from_the_vacuum_eV": {"r²SCAN+rVV10": [-5.46, -1.36], "HSE06+D3(BJ)": [-6.11, -1.22]}, "the_same_at_the_k_points_of_the_adatom's_runs,_which_can_miss_the_edges": {"r²SCAN+rVV10": [-5.54, -1.15], "HSE06+D3(BJ)": [-6.19, -1.01]}}, "free_atom": {"moment_muB": {"r²SCAN+rVV10": 1.0, "rev-vdW-DF2": 1.0, "PBEsol": 1.0, "HSE06+D3(BJ)": 1.0}}, "run_times": ["r²SCAN+rVV10 relaxation of a clean slab (96 atoms): 101 s on 16 vCPUs (AMD EPYC).", "search for sites and paths on the learned potential PET-MAD-S v1.6.0 (97 atoms): 123 s on 8 vCPUs (AMD EPYC).", "r²SCAN+rVV10 single points that steer the search in the DFT code, 3 runs (97 atoms): 120 to 486 s each on 16 vCPUs (AMD EPYC, Intel Xeon, Intel Xeon Platinum 8488C).", "search for sites and paths on the learned potential PET-MAD-S v1.6.0, corrected to the DFT points so far, 2 runs (97 atoms): 150 to 345 s each on 8 vCPUs (AMD EPYC).", "r²SCAN+rVV10 points that settle a minimum, and its search for lower states, in the DFT code, 2 runs (97 atoms): 437 to 843 s each on 16 vCPUs (Intel Xeon).", "r²SCAN+rVV10 points that settle a saddle, and its search for lower states, in the DFT code, 4 runs (97 atoms): 297 to 909 s each on 16 vCPUs (AMD EPYC, Intel Xeon).", "search for sites and paths on the learned potential PET-OMat-S v1.0.0, corrected to the DFT points so far, 3 runs (97 atoms): 109 to 203 s each on 8 vCPUs (AMD EPYC).", "r²SCAN+rVV10 single point of a clean slab, with the search for lower states, in the DFT code (96 atoms): 78 s on 16 vCPUs (AMD EPYC).", "r²SCAN+rVV10 states of a free atom in the DFT code (1 atoms): 36 s on 8 vCPUs (AMD EPYC).", "r²SCAN+rVV10 single point of a clean slab, for its band edges, in the DFT code (96 atoms): 11 s on one H200.", "r²SCAN+rVV10 single points for the adatom's vibrations in the DFT code, 2 runs (97 atoms): 199 to 346 s each on 16 vCPUs (AMD EPYC, Intel Xeon).", "rev-vdW-DF2 relaxation of a clean slab, 2 runs (96 atoms): 23 to 86 s each on 16 vCPUs (AMD EPYC).", "rev-vdW-DF2 single point of a clean slab, with the search for lower states, in the DFT code (96 atoms): 56 s on 16 vCPUs (AMD EPYC).", "rev-vdW-DF2 states of a free atom in the DFT code (1 atoms): 24 s on 8 vCPUs (AMD EPYC).", "rev-vdW-DF2 points that settle a minimum, and its search for lower states, in the DFT code, 2 runs (97 atoms): 674 to 982 s each on 16 vCPUs (Intel Xeon).", "rev-vdW-DF2 points that settle a saddle, and its search for lower states, in the DFT code (97 atoms): 676 s on 16 vCPUs (Intel Xeon).", "PBEsol relaxation of a clean slab, 2 runs (96 atoms): 11 to 59 s each on 16 vCPUs (AMD EPYC).", "PBEsol single point of a clean slab, with the search for lower states, in the DFT code (96 atoms): 64 s on 16 vCPUs (AMD EPYC).", "PBEsol states of a free atom in the DFT code (1 atoms): 11 s on 8 vCPUs (AMD EPYC).", "PBEsol points that settle a minimum, and its search for lower states, in the DFT code, 2 runs (97 atoms): 196 to 307 s each on 16 vCPUs (AMD EPYC, Intel Xeon).", "PBEsol points that settle a saddle, and its search for lower states, in the DFT code (97 atoms): 875 s on 16 vCPUs (Intel Xeon).", "HSE06+D3(BJ) single point of a clean slab, with the search for lower states, in the DFT code (96 atoms): 37 s on one H200.", "HSE06+D3(BJ) states of a free atom in the DFT code (1 atoms): 23 s on 8 vCPUs (AMD EPYC).", "HSE06+D3(BJ) single point of a clean slab, for its band edges, in the DFT code (96 atoms): 11 s on one H200.", "HSE06+D3(BJ) single points, with the search for lower states, in the DFT code (97 atoms): 80 s on one H100."]}